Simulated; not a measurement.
{"formula": "Ag3ZrCl2F6", "space_group": "C2/m", "property": "magnetic ground state among collinear orders", "method": {"name": "r²SCAN", "program": "dft", "known_error": "On oxides and halides that come out as metals without a U in our tests, it told rightly whether a magnet has a net moment or is an antiferromagnet in 25 of 44, and gave moments to 32 of 38 that have no magnetic order. Its competing phases and elements may have used any of our builds. Put on one zero, their energies agreed within 0.13 meV per atom in nine of ten, but about one magnetic run in fifty ended in another state."}, "notes": ["The moments are spins alone, and a site's is that within a sphere whose radius is about 0.4 of its atom's shortest bond.", "A label such as Ag1 counts that element's sites, in the structure's order.", "Without a U, r²SCAN can turn an insulating oxide or halide with moments into a metal.", "r²SCAN can give a metal moments that are too large, or that the real one lacks, and can choose the wrong order."], "caution": "Some of these results are doubtful; see the notes after them.", "values": {"magnetic_order": "ferromagnetic", "kind_of_order_is_decided_in_this_method": false, "net_moment_μB_per_formula_unit": 1.0, "magnetisation_T": 0.055, "site_moments_μB": {"Ag1": 0.28, "Ag2": 0.15, "Cl": 0.12}, "spin_polarisation_at_fermi_level_percent": -82, "list_of_orders": [{"order": "parallel spins (0.3 μB on only 1/3 of the Ag)", "energy_meV_per_magnetic_atom": 0}, {"order": "spins opposed in all of the Ag1–Ag1 pairs at 4.76 Å, all at 6.78 Å and half at 7.33 Å (0.3 μB on only 1/3 of the Ag)", "energy_meV_per_magnetic_atom": 1.7}, {"order": "spins opposed in none of the Ag1–Ag1 pairs at 4.76 Å, all at 6.78 Å and half at 7.33 Å (0.3 μB on only 1/3 of the Ag)", "energy_meV_per_magnetic_atom": 2.9}, {"order": "spins opposed in all of the Ag1–Ag1 pairs at 4.76 Å, none at 6.78 Å and none at 7.33 Å (0.3 μB on only 1/3 of the Ag)", "energy_meV_per_magnetic_atom": 3.4}]}, "structure": {"cell": {"a": 12.997, "b": 6.776, "c": 4.764, "beta": 88.1}, "sites": [["Ag", "2a", 0, 0, 0], ["Ag", "4f", 0.25, 0.25, 0.5], ["Zr", "2d", 0, 0.5, 0.5], ["Cl", "4i", 0.1767, 0, 0.1855], ["F", "4i", 0.3646, 0, 0.7189], ["F", "8j", 0.0616, 0.2839, 0.7344]], "relaxed_in": "r²SCAN", "starting_structure": "a calculated one from the Alexandria database"}, "ground_state": {"method": "r²SCAN", "program": "dft", "energy_above_hull_meV_per_atom": 51}, "notes_on_the_results": {"notes": ["By their coarse meshes of k-points, the list's energies can be several meV off.", "The polarisation is averaged over about 0.1 eV, and is negative since it favours the minority spin.", "The magnetic order is undecided, since the lowest states are too close to rank with confidence. One of them has opposed spins and no net moment, and the values are for another.", "This is the lowest state found from 11 collinear starts. The list's distances and energies, per Ag, are from rougher runs with fewer k-points, on the structure relaxed from parallel spins. With the full k-points, and relaxed only where that promised a gain, the best other state lies 1.1 meV per Ag higher. The list leaves out further states, from +4.3 up.", "The ground state's Fermi level lies about 0.4 eV below a gap of about 2.8 eV, with 1 hole between them for every 12 atoms. The majority spin has a gap of 3.26 eV, with the Fermi level within 0.05 eV of its lower edge."]}}